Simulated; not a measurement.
{"series": "Ru in the voids of amorphous Ta–Si–N with about 2.5 to 3 Ta to each Si", "what_changes": "the share of N", "about": "These values are gathered from the members' own records, and the series may have further members that aren't given here. A pair of members is compared in the methods that have both. The methods disagree on it if two put it in opposite orders, each by more than any stated margin, and it's otherwise too close to tell if one is within that margin. Signs are counted likewise. A percentage is null where the mean size is within the margin. Agreement between methods doesn't show that they're right.", "quantities": [{"quantity": "the mean solution energy of an extra atom that was put into a void, against its element, in eV", "methods_and_checks": ["Plane-wave PAW DFT, on paths that a learned potential proposed, in cells of 100 to 120 atoms that learned potentials quenched. The other methods are single points on them, and PBEsol's and RPBE's are scaled to their own volumes. This missed its check. It rests on three loose measurements of Cu's activation energy, with a mark of 25% on average. The last probably includes the energy of solution, and our mean top over the element is 58% under it. We found no value that we could use for amorphous Ta–N, Ta–Si–N, Ti–Si–N, W–N or a carbide. In 32 scored cases in metallic glasses the same barrier was on average 53% off, and too low in all. So these single hops' barriers and rates shouldn't be taken for those of long-range diffusion. No solution energy was checked. Sites differ, so in nitrides and carbides a case's mean solution energy has a standard error of about 0.24 eV (34% of its typical size), and its mean barrier one of 0.23 eV (18%). In other hosts those are 0.16 eV (26%) and 0.18 eV (16%)."], "members": [{"member": "amorphous Ta₇₅Si₂₅", "note": "Its record has doubts on 1 of 6 places.", "r²SCAN": 0.3, "PBEsol": 0.34, "RPBE": 0.27}, {"member": "amorphous Ta₅₀Si₂₀N₃₀", "note": "In 3 of 6 places it took a host atom's site.", "PBEsol": -0.17, "RPBE": -0.16}, {"member": "amorphous Ta₃₆Si₁₄N₅₀", "note": "Its record has doubts on 2 of 6 places.", "r²SCAN": 0.47, "PBEsol": 0.33, "RPBE": 0.58}]}, {"quantity": "the mean barrier of the lowest single hop that was found from where it came to rest, in eV", "methods_and_checks": ["Plane-wave PAW DFT, on paths that a learned potential proposed, in cells of 100 to 120 atoms that learned potentials quenched. The other methods are single points on them, and PBEsol's and RPBE's are scaled to their own volumes. This missed its check. It rests on three loose measurements of Cu's activation energy, with a mark of 25% on average. The last probably includes the energy of solution, and our mean top over the element is 58% under it. We found no value that we could use for amorphous Ta–N, Ta–Si–N, Ti–Si–N, W–N or a carbide. In 32 scored cases in metallic glasses the same barrier was on average 53% off, and too low in all. So these single hops' barriers and rates shouldn't be taken for those of long-range diffusion. No solution energy was checked. Sites differ, so in nitrides and carbides a case's mean solution energy has a standard error of about 0.24 eV (34% of its typical size), and its mean barrier one of 0.23 eV (18%). In other hosts those are 0.16 eV (26%) and 0.18 eV (16%)."], "members": [{"member": "amorphous Ta₇₅Si₂₅", "note": "Its record has doubts on 1 of 6 places.", "r²SCAN": 1.07, "PBEsol": 0.99, "RPBE": 0.97}, {"member": "amorphous Ta₅₀Si₂₀N₃₀", "note": "In 3 of 6 places it took a host atom's site.", "r²SCAN": 1.4, "PBEsol": 1.39, "RPBE": 1.26}, {"member": "amorphous Ta₃₆Si₁₄N₅₀", "note": "Its record has doubts on 2 of 6 places.", "r²SCAN": 1.38, "PBEsol": 1.29, "RPBE": 1.29}], "agreement": {"margin": 0.05, "all methods": {"on_each_member's_sign": {"agree": 3, "disagree": 0}, "on_each_pair's_order": {"agree": 2, "disagree": 0, "too_close_to_tell": 1}}, "PBEsol against r²SCAN": {"on_each_member's_sign": {"agree": 3, "disagree": 0}, "on_each_pair's_order": {"agree": 2, "disagree": 0, "too_close_to_tell": 1}, "mean_difference": -0.06, "mean_absolute_difference_as_percent_of_the_mean_size": 4.7, "mean_absolute_difference_in_changes_between_members_as_percent_of_their_mean_size": 24.2}, "RPBE against r²SCAN": {"on_each_member's_sign": {"agree": 3, "disagree": 0}, "on_each_pair's_order": {"agree": 2, "disagree": 0, "too_close_to_tell": 1}, "mean_difference": -0.11, "mean_absolute_difference_as_percent_of_the_mean_size": 8.6, "mean_absolute_difference_in_changes_between_members_as_percent_of_their_mean_size": 15.2}}}, {"quantity": "the mean energy at that hop's top, against the guest's element, in eV", "methods_and_checks": ["Plane-wave PAW DFT, on paths that a learned potential proposed, in cells of 100 to 120 atoms that learned potentials quenched. The other methods are single points on them, and PBEsol's and RPBE's are scaled to their own volumes. This missed its check. It rests on three loose measurements of Cu's activation energy, with a mark of 25% on average. The last probably includes the energy of solution, and our mean top over the element is 58% under it. We found no value that we could use for amorphous Ta–N, Ta–Si–N, Ti–Si–N, W–N or a carbide. In 32 scored cases in metallic glasses the same barrier was on average 53% off, and too low in all. So these single hops' barriers and rates shouldn't be taken for those of long-range diffusion. No solution energy was checked. Sites differ, so in nitrides and carbides a case's mean solution energy has a standard error of about 0.24 eV (34% of its typical size), and its mean barrier one of 0.23 eV (18%). In other hosts those are 0.16 eV (26%) and 0.18 eV (16%)."], "members": [{"member": "amorphous Ta₇₅Si₂₅", "note": "Its record has doubts on 1 of 6 places.", "r²SCAN": 1.37, "PBEsol": 1.33, "RPBE": 1.24}, {"member": "amorphous Ta₅₀Si₂₀N₃₀", "note": "In 3 of 6 places it took a host atom's site.", "r²SCAN": 1.19, "PBEsol": 1.22, "RPBE": 1.1}, {"member": "amorphous Ta₃₆Si₁₄N₅₀", "note": "Its record has doubts on 2 of 6 places.", "r²SCAN": 1.84, "PBEsol": 1.62, "RPBE": 1.86}], "agreement": {"margin": 0.05, "all methods": {"on_each_member's_sign": {"agree": 3, "disagree": 0}, "on_each_pair's_order": {"agree": 3, "disagree": 0}}, "PBEsol against r²SCAN": {"on_each_member's_sign": {"agree": 3, "disagree": 0}, "on_each_pair's_order": {"agree": 3, "disagree": 0}, "mean_difference": -0.0767, "mean_absolute_difference_as_percent_of_the_mean_size": 6.6, "mean_absolute_difference_in_changes_between_members_as_percent_of_their_mean_size": 38.5}, "RPBE against r²SCAN": {"on_each_member's_sign": {"agree": 3, "disagree": 0}, "on_each_pair's_order": {"agree": 3, "disagree": 0}, "mean_difference": -0.0667, "mean_absolute_difference_as_percent_of_the_mean_size": 5.5, "mean_absolute_difference_in_changes_between_members_as_percent_of_their_mean_size": 23.1}}}]}